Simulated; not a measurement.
{"formula": "NbNi14Sn", "space_group": "P4/mmm", "property": "magnetocrystalline anisotropy and orbital moments", "method": {"name": "r²SCAN with spin–orbit coupling, in the projected form, by second variation, summed by tetrahedra, without the spins' canting", "program": "dft", "known_error": "On 20 ferromagnetic metals in our tests, given their measured structures and orders, it had the measured easy direction for 16 and the anisotropy constant within a factor of two for 10, but another order can reverse its sign. r²SCAN has no unique form for spins that can tilt. On 60 random magnets with small cells, in the DFT code but with smearing, older PAW data and coarser k-meshes, the spin–orbit part in its multicollinear form, which we trust less, differed from the projected form's by a median of 21%, and had the other sign for 6."}, "notes": ["These values belong to the calculated collinear order, which may well not be the real one, and another order would have others.", "The anisotropy is for 0 K, and includes the dipolar energy. We haven't tested the orbital moments against measurements.", "An element's sites are numbered as they come in the structure.", "The remaining notes are on the crystal's structure and ground state.", "r²SCAN can give a metal moments that are too large, or that the real one lacks, and can choose the wrong order."], "caution": "Some of these results are doubtful; see the notes after them.", "structure": {"cell": {"a": 5.082, "c": 7.086}, "sites": [["Nb", "1a", 0, 0, 0], ["Ni", "1b", 0, 0, 0.5], ["Ni", "1d", 0.5, 0.5, 0.5], ["Ni", "2e", 0, 0.5, 0.5], ["Ni", "2f", 0, 0.5, 0], ["Ni", "8r", 0.2474, 0.2474, 0.2633], ["Sn", "1c", 0.5, 0.5, 0]], "relaxed_in": "r²SCAN", "starting_structure": "a calculated one from the Alexandria database"}, "values": {"anisotropy_constant_MJ_per_m3": 0.022, "anisotropy_energy_meV_per_magnetic_atom": 0.0063, "easy_axis": "a", "hard_axis": "b", "direction_is_clear_of_the_k_point_error": false, "spin_magnetisation_T": 0.4, "orbital_moments_μB": {"spins along a": {"Nb": -0.005, "Ni1": 0.071, "Ni2": 0.072, "Ni3": 0.052, "Ni5": 0.025}, "spins along c": {"Nb": -0.005, "Ni1": 0.076, "Ni2": 0.077, "Ni3": 0.046, "Ni5": 0.029}}}, "ground_state": {"method": "r²SCAN", "program": "dft", "energy_above_hull_meV_per_atom": 53, "magnetic_order": "ferromagnetic", "kind_of_order_is_decided_in_this_method": false}, "notes_on_the_results": {"notes": ["Spin–orbit coupling is added to the collinear state by second variation. In r²SCAN the spin moments within atomic spheres are Nb −0.12; Ni1 0.97; Ni2 0.93; Ni3 0.83 and 0.74; Ni4 0.07 and 0.02; Ni5 0.45 μB. The magnetic atoms are taken to be those of Ni1, Ni2 and Ni3.", "The easiest direction comes out as a. Spins along c cost 0.0063 meV per magnetic atom more, and along b, the hardest, 0.0487. The barrier between the first two is K = 0.022 MJ/m³, to within about 0.057 from the k-points and how they are summed. K is too near its error, so which direction is easier isn't settled. The order has less symmetry than the crystal, and these directions are for one of its domains.", "In meV per magnetic atom, the energy along c less that along a is made of −0.0270 from spin–orbit coupling in second variation with smearing, +0.0247 from removing the smearing and +0.0086 from the dipolar fields between the atoms (without a sample's shape). Half the change in each element's spin–orbit energy is Nb +0.0142, Ni −0.0195, Sn −0.0179. That splits what two elements cause together equally between them, and would add up to the first part if second order were exact. The shares leave out what removing the smearing adds, so they are at best a rough guide to which element causes the anisotropy.", "Orbital moments are means over a site's atoms, projected on orthogonalised (Löwdin) atomic orbitals, in second variation, and positive where parallel to the atom's spin.", "The anisotropy field 2|K|/M would be 0.138 T and the hardness 0.42, but no field, magnetic hardness or energy product is given as a value, since K's sign isn't settled.", "The dipolar part is summed over the spin density of the run without spin–orbit coupling. It leaves out each atom's field on itself, taking an atom to be all the points that lie nearest to it. With touching spheres as the atoms, it would be +0.0084 meV per magnetic atom, in place of +0.0086.", "In its projected form, r²SCAN sees the spin density only along the direction that is being tested, so a tilt of the spins away from that direction has no exchange field. Symmetry lets the spins cant when they lie along some of these directions. The projected form leaves out the energy of that canting, which can exceed the whole anisotropy, and reverse its sign.", "The finest k-mesh has 1,728 points. The directions' energies are summed on it by tetrahedra, which have no smearing but converge more slowly with the k-mesh. The density, the spin and orbital moments and the elements' shares have a Gaussian smearing of 0.1 eV. The PAW data and the cutoff, of 528 eV, are the defaults of the DFT code.", "The remaining notes are on the crystal's structure and ground state.", "The magnetic order is undecided, since the lowest states are too close to rank with confidence.", "In its magnetic order, a distortion shifts atoms by up to 0.01 Å, which is averaged out in the structure that is given."]}, "run_times": {"this_property": ["r²SCAN single point (16 atoms, 216 k-points, spin-polarised): 39 s on 8 vCPUs (Intel Xeon).", "NumPy and SciPy, dipolar sum over the spin density: 6 s on 8 vCPUs (Intel Xeon).", "r²SCAN single point with force-theorem magnetic anisotropy, continued from the converged state (16 atoms, 216 k-points, 1,728-point k-mesh for the non-self-consistent bands, spin-polarised): 5.8 min on 8 vCPUs (Intel Xeon).", "Together these used 52 vCPU-minutes."]}}